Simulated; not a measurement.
{"formula": "Zn2Fe(PO4)2·4H2O", "space_group": "P2_1/c", "property": "band gap", "method": {"name": "HSE06, without phonons or spin–orbit coupling", "program": "dft", "known_error": "In our tests on 44 magnetic insulators of 3d metals, HSE06 missed the measured gap, mostly an edge of absorption, by 0.7 eV on average, and was usually too wide."}, "notes": ["The least direct gap is taken within one spin.", "Excitations within a partly filled d shell can absorb light far below this gap.", "Coordinates of k are in the reciprocal axes of the conventional cell.", "The remaining notes are on the crystal's structure and ground state.", "r²SCAN+U can choose the wrong magnetic order, or give one to a crystal that really has none."], "caution": "The crystal's structure or ground state is in some doubt; see the notes after the results.", "values": {"band_gap_eV": 3.68, "gap_type": "between opposite spins", "valence_top_at": "zone-boundary point k = (0.5, 0.5, 0)", "conduction_bottom_at": "Γ", "least_direct_gap_eV": 3.76, "least_direct_gap_at": "Γ", "sizes_of_the_largest_moments_within_atomic_spheres_μB": {"Fe": 3.54}}, "structure": {"cell": {"a": 10.266, "b": 5.076, "c": 10.583, "beta": 120.8}, "sites": [["Zn", "4e", 0.5019, 0.1868, 0.1469], ["Fe", "2a", 0, 0, 0], ["H", "4e", 0.0481, 0.2077, 0.2986], ["H", "4e", 0.0593, 0.5444, 0.1632], ["H", "4e", 0.169, 0.6053, 0.9827], ["H", "4e", 0.2401, 0.6277, 0.468], ["P", "4e", 0.3105, 0.2077, 0.3106], ["O", "4e", 0.0164, 0.1872, 0.371], ["O", "4e", 0.1422, 0.2358, 0.1907], ["O", "4e", 0.185, 0.7104, 0.5107], ["O", "4e", 0.3378, 0.1328, 0.9459], ["O", "4e", 0.351, 0.5802, 0.8479], ["O", "4e", 0.4145, 0.1609, 0.759]], "relaxed_in": "r²SCAN+U (U = 2.5 eV on Fe)", "starting_structure": "a calculated one from the Materials Project"}, "ground_state": {"method": "r²SCAN+U", "program": "dft", "energy_above_hull_meV_per_atom": 4, "band_gap_eV": 3.03, "magnetic_order": "ferromagnetic", "kind_of_order_is_decided_in_this_method": false}, "notes_on_the_results": {"notes": ["The valence top is in the minority spin, and the conduction bottom in the other.", "The remaining notes are on the crystal's structure and ground state.", "The magnetic order is undecided, since the lowest states are too close to rank with confidence."]}, "run_times": {"this_property": ["HSE06 single point with band energies (50 atoms, 12 k-points, bands at 6 k-points, spin-polarised): 74 s on 16 vCPUs (AMD EPYC)."]}}